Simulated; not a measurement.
{"formula": "Mg6NiSn", "space_group": "P4_2cm", "property": "orbital make-up of the electronic states", "method": {"name": "r²SCAN, with Löwdin's projections of the states", "program": "our DFT code", "known_error": "In our tests on 61 crystals, our DFT code and VASP agreed within 0.05 eV on a centre and 1 point on a share nine times in ten, but another choice of orbitals often changes a share by 10 to 60% of itself, and typically moves a centre by 0.1 eV, or by 0.3 for an early metal's d and 0.7 for a metal's p."}, "notes": ["Our DFT code projects the states on free atoms' orbitals, made orthogonal by Löwdin's method, and our own script averages over energy, so counts and shares are approximate.", "A shell's centre is the mean energy of the middle 80% of its filled states, over all its element's atoms, and its marks are the means around their 10% and 90% points. Its count includes its share of the bonds, so a formally empty shell has one too.", "Energies are from the Fermi level, and states are counted down to −12 eV, or −17 for Sn 5s and Sn 5p. A shell may have gaps between its marks, so its centre is a mean and needn't be a level. Weight in a distant band can pull a mark far out, and the centre too.", "Densities of states are of both spins, and are converged to about 5%, except beside narrow peaks and in dips. Those at the Fermi level are averaged over about 0.1 eV, so beside a steep edge they take in its tail.", "These states are calculated without spin–orbit coupling, which would split Sn 5p."], "caution": "Some of these results are doubtful; see the notes after them.", "values": {"filled_shells": {"Ni 3d": {"electrons_per_atom": 9.2, "centre_eV": -1.86, "lower_mark_eV": -2.5, "upper_mark_eV": -1.2}, "Sn 5s": {"electrons_per_atom": 1.7, "centre_eV": -8.05, "lower_mark_eV": -9.2, "upper_mark_eV": -3.7}, "Sn 5p": {"electrons_per_atom": 4.3, "centre_eV": -3.09, "lower_mark_eV": -5.3, "upper_mark_eV": -1.0}}, "states_at_the_fermi_level_per_eV_per_atom": 0.25, "mean_states_per_eV_per_atom_in_ranges_from_the_fermi_level": {"−1.5 to 0 eV": 0.46, "−0.3 to 0 eV": 0.28, "0 to 0.3 eV": 0.29, "0 to 1.5 eV": 0.37}, "shares_at_the_fermi_level_percent": {"Ni 3d": 12, "Sn 5p": 8, "Sn 5s": 2, "the rest": 78}, "states_at_the_fermi_level_per_eV_per_atom_of_its_element": {"Ni 3d": 0.25, "Sn 5s": 0.04, "Sn 5p": 0.16}}, "structure": {"cell": {"a": 9.869, "c": 6.843}, "sites": [["Mg", "2a", 0, 0, 0], ["Mg", "2b", 0.5, 0.5, 0.0251], ["Mg", "4d", 0.2201, 0.2201, 0.1697], ["Mg", "8e", 0.0344, 0.3505, 0.4745], ["Mg", "8e", 0.2397, 0.4805, 0.7693], ["Ni", "4d", 0.3089, 0.3089, 0.4918], ["Sn", "4d", 0.172, 0.172, 0.7586]], "relaxed_in": "r²SCAN", "starting_structure": "a calculated one from the Materials Project"}, "ground_state": {"method": "r²SCAN", "program": "our DFT code", "energy_above_hull_meV_per_atom": 23, "magnetic_order": "none"}, "notes_on_the_results": {"notes": ["Within 1.5 eV of the Fermi level the density of states, per eV and atom and averaged over about 0.1 eV, is highest (1.04) at the lower end of that range. Within 1.5 eV of the Fermi level it is lowest (0.25) at +0.05 eV.", "The rest of the states lies in shells that aren't named, such as most elements' outer s, or in no orbital, as between the atoms. At the Fermi level it is so large that the named shells are a poor description. Most metals' empty p shells aren't projected on, so their neighbours' counts and shares take in part of that weight."]}, "run_times": {"this_property": ["Our DFT code, r²SCAN single point with density of states (32 atoms, 80 k-points, 490-point k-mesh for the density of states): 3.9 min on 16 vCPUs (Intel Xeon)."]}}